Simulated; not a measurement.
{"formula": "K3OCl", "space_group": "Pnma", "property": "surface energy and band edges", "of": {"face": "(0 0 1)", "termination": "2 K, with K at 0.96 Å beneath it as cut"}, "method": {"name": "r²SCAN+rVV10 on a slab", "program": "dft"}, "notes": ["The cut breaks 8.1 K–Cl (3.16 to 3.43 Å) and 5.4 K–O (2.60 Å) bonds per nm², for the two new faces together.", "The slab is bare and stoichiometric. A learned potential (PET-OMat) chose its cut and starting positions, from which r²SCAN+rVV10 relaxed it.", "The remaining notes are on the crystal's structure and ground state.", "The gap in r²SCAN+rVV10 is typically 20 to 30% too narrow, by our tests."], "caution": "Some of these results are doubtful; see the notes after them.", "values": {"surface_energy_J_per_m2": null, "ionisation_energy_eV": null, "electron_affinity_eV": null}, "structure": {"cell": {"a": 7.265, "b": 10.146, "c": 7.09}, "sites": [["K", "4c", 0.022, 0.25, 0.0721], ["K", "8d", 0.2082, 0.0383, 0.7069], ["O", "4a", 0, 0, 0], ["Cl", "4c", 0.4532, 0.25, 0.9876]], "relaxed_in": "r²SCAN+rVV10", "starting_structure": "a calculated one from the Materials Project", "slab": {"atoms": 40, "thickness_A": 14.2, "surface_cell": {"a": 7.27, "b": 10.15, "gamma": 90.0}}}, "ground_state": {"method": "r²SCAN+rVV10", "program": "dft", "energy_above_hull_meV_per_atom": 23, "magnetic_order": "none"}, "notes_on_the_results": {"notes": ["More than 3.5 Å below the face, neighbouring atoms move 0.7 Å against each other as the slab relaxes, so it may no longer be a piece of this crystal. So its figures are unreliable, and none is given as a value.", "The remaining notes are on the crystal's structure and ground state.", "Only estimates put some other structures of this formula higher, so one may still be lower. They rest on stored DFT results in the DFT code's r²SCAN, shifted by a fit to the scale of the DFT code's r²SCAN+rVV10. Only the shift depends on structures that a learned potential relaxed."], "on_the_method": {"known_error": "None applies, since it gives no value."}}, "run_times": {"this_property": ["The learned potential PET-OMat, first guess at the structure, which DFT may not use (20 atoms): 8 s on 4 vCPUs (Intel Xeon).", "The learned potential PET-OMat, screening and relaxations of candidate slabs, 3 runs (at most 128 atoms): from 79 s (1 face) to 10 min (12 faces) on 16 vCPUs (AMD EPYC), summing to 13 min.", "r²SCAN+rVV10 single point, 5 runs (cell with vacuum): from 13 s (40 atoms, 4 k-points) to 59 s (60 atoms, 12 k-points) on 16 vCPUs (Intel Xeon), summing to 3.3 min.", "r²SCAN+rVV10 single point, 6 runs: from 14 s (20 atoms, 60 k-points) to 1.7 min (40 atoms, 12 k-points, cell with vacuum) on 4 vCPUs, summing to 4.7 min.", "r²SCAN+rVV10 relaxation in a fixed cell, 3 runs (40 atoms, cell with vacuum): from 1.7 min (9 k-points, 4 steps) to 2.9 min (6 k-points, 6 steps) on 4 vCPUs (Intel Xeon), summing to 7.0 min.", "r²SCAN+rVV10 relaxation in a fixed cell, 2 runs (60 atoms, cell with vacuum): 1.7 min (12 k-points, 5 steps) and 1.9 min (9 k-points, 7 steps) on 16 vCPUs (Intel Xeon).", "r²SCAN+rVV10 single point with band energies, 2 runs (60 atoms, cell with vacuum): 1.9 min (12 k-points, bands at 14 k-points) and 2.3 min (9 k-points, bands at 16 k-points) on 16 vCPUs (Intel Xeon).", "r²SCAN+rVV10 single point with band energies, 2 runs (20 atoms, bands at 1 k-point): 24 s (18 k-points) and 46 s (36 k-points) on 4 vCPUs (Intel Xeon).", "HSE06 single point with band energies (20 atoms, 36 k-points, bands at 1 k-point): 27 s on 32 vCPUs (Intel Xeon).", "HSE06 single point, 2 runs (40 atoms, cell with vacuum): 1.9 min (4 k-points) and 2.8 min (6 k-points) on 16 vCPUs (Intel Xeon).", "Together these used 8.8 vCPU-hours.", "These runs were for 3 cuts of its faces together."]}}